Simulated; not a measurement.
{"material": "amorphous Ta₀.₆Ca₀.₄O₁.₉ on GaN", "family": "amorphous insulators on GaN and silicon carbide", "design": {"channel": "GaN", "host": "Ta", "guest": "Ca", "share": 0.4, "nitrogen": 0}, "what": "one periodic stack of amorphous Ta₀.₆Ca₀.₄O₁.₉ and GaN(0001), with two interfaces", "formula": "Ca15Ga120Ta22H18N120O79", "method": "Quenched from the melt with the learned potential PET-MAD, and partly relaxed in r²SCAN with the channel's inner planes held. The barriers use this stack's line-up, HSE06 edges for the channel, and dielectric-dependent PBE0 edges for the vibrating glass. The channel is two mirrored halves, whose backs are capped with hydrogen and face each other across a gap.", "check_against_measurements": {"summary": "Barriers for holes were compared with 18 photoemission values from three groups, mostly of simple oxides on GaN. A change of insulator within one group's values was 0.63 eV off, against 1.03 eV for predicting no change, but among the metal oxides alone it was hardly better than predicting no change. Barriers for electrons failed the same check (1.6 eV off, no better than no change), and oxynitrides, the interface's own dipole and the other properties are unchecked.", "properties": {"barrier for holes": {"bar": "missed, with an error in a change of 0.63 eV, where 0.5 was allowed and predicting no change gives 1.03", "least_change_taken_as_resolved": "0.65 eV"}}, "failed": {"barrier for electrons": "an error in a change of 1.63 eV, against a bar of 0.50 and 1.60 for predicting no change"}}, "known_limit": "Against 12 measured cases on GaN and SiC, ten of this method's conduction edges were within about 0.8 eV, as often high as low. MgO's was about 3 eV too low, and that of an oxide of Al and Ti 1.5 eV too high. So a change in the barrier for electrons between insulators was no better than predicting none.", "caveats": ["By our own rule, a cell is partly crystallised if its cations' strongest Bragg peak is over half a perfect crystal's. Glassy ones have 0.15 to 0.4 of it, and some lie between.", "The hybrid's gaps of these glasses can miss those of real films by about 2 eV either way. Silica's is 9.9 eV against a measured 8.9 (Afanas'ev and Stesmans, 2000), and MgO's barriers on GaN are 2.3 eV for holes and 0.1 for electrons, against a measured 1.2 and 2.8 (Supardan and colleagues, 2019)."], "against_photoemission": "This very pair wasn't compared. In the check's Ta₂O₅ on GaN, the insulator's conduction edge over the channel's valence edge is 0.78 eV above one group's measured value, and the barrier for holes is 0.44 eV above one group's measured value. This design may miss by another amount.", "quench_ps": 13.8, "partly_crystallised": false, "strongest_bragg_peak_of_the_cations": 0.205, "barriers_ev": {"electrons": 1.944, "holes": 1.183}, "r2scan_gap_at_one_k_point_ev": 2.164, "largest_force_left_ev_angstrom": 0.072, "structure_from_learned_potential": {"lattice_angstrom": [[9.567, 5.524, 0.0], [-9.567, 5.524, 0.0], [0.0, 0.0, 47.706]], "sites_fractional": [["Ga", 0.0032, 0.4994, 0.589], ["Ga", 0.168, 0.8357, 0.5878], ["Ga", 0.0005, 0.9999, 0.5884], ["Ga", 0.1655, 0.3323, 0.5893], ["Ga", 0.3347, 0.6703, 0.5894], ["Ga", 0.3288, 0.1674, 0.5868], ["Ga", 0.5039, 0.5049, 0.5895], ["Ga", 0.6711, 0.8379, 0.5866], ["Ga", 0.502, 0.0079, 0.5867], ["Ga", 0.6716, 0.3432, 0.5877], ["Ga", 0.8409, 0.6691, 0.584], ["Ga", 0.8372, 0.1704, 0.5887], ["N", 0.1687, 0.6682, 0.5755], ["N", 0.3341, 0.0026, 0.5744], ["N", 0.1636, 0.1674, 0.574], ["N", 0.3349, 0.5023, 0.5768], ["N", 0.5015, 0.8376, 0.5748], ["N", 0.4991, 0.3363, 0.5751], ["N", 0.6699, 0.6698, 0.5745], ["N", 0.8364, 0.0038, 0.5747], ["N", 0.6704, 0.1735, 0.5753], ["N", 0.8399, 0.501, 0.5733], ["N", 0.0044, 0.8383, 0.5732], ["N", 0.0028, 0.3344, 0.5743], ["Ga", 0.1666, 0.6664, 0.5342], ["Ga", 0.3331, 0.0001, 0.5335], ["Ga", 0.1657, 0.1669, 0.5336], ["Ga", 0.3332, 0.4999, 0.5347], ["Ga", 0.4997, 0.8335, 0.5338], ["Ga", 0.4999, 0.3339, 0.534], ["Ga", 0.6664, 0.6667, 0.5334], ["Ga", 0.8345, 0.0011, 0.5338], ["Ga", 0.6679, 0.1679, 0.534], ["Ga", 0.8347, 0.4992, 0.533], ["Ga", 0.0013, 0.835, 0.533], ["Ga", 0.0006, 0.3335, 0.5339], ["N", 0.0, 0.5, 0.5203], ["N", 0.1667, 0.8333, 0.5203], ["N", 0.0, 0.0, 0.5203], ["N", 0.1667, 0.3333, 0.5203], ["N", 0.3333, 0.6667, 0.5203], ["N", 0.3333, 0.1667, 0.5203], ["N", 0.5, 0.5, 0.5203], ["N", 0.6667, 0.8333, 0.5203], ["N", 0.5, 0.0, 0.5203], ["N", 0.6667, 0.3333, 0.5203], ["N", 0.8333, 0.6667, 0.5203], ["N", 0.8333, 0.1667, 0.5203], ["Ga", 0.0, 0.5, 0.4793], ["Ga", 0.1667, 0.8333, 0.4793], ["Ga", 0.0, 0.0, 0.4793], ["Ga", 0.1667, 0.3333, 0.4793], ["Ga", 0.3333, 0.6667, 0.4793], ["Ga", 0.3333, 0.1667, 0.4793], ["Ga", 0.5, 0.5, 0.4793], ["Ga", 0.6667, 0.8333, 0.4793], ["Ga", 0.5, 0.0, 0.4793], ["Ga", 0.6667, 0.3333, 0.4793], ["Ga", 0.8333, 0.6667, 0.4793], ["Ga", 0.8333, 0.1667, 0.4793], ["N", 0.1667, 0.6667, 0.4658], ["N", 0.3333, 1.0, 0.4658], ["N", 0.1667, 0.1667, 0.4658], ["N", 0.3333, 0.5, 0.4658], ["N", 0.5, 0.8333, 0.4658], ["N", 0.5, 0.3333, 0.4658], ["N", 0.6667, 0.6667, 0.4658], ["N", 0.8333, 1.0, 0.4658], ["N", 0.6667, 0.1667, 0.4658], ["N", 0.8333, 0.5, 0.4658], ["N", 0.0, 0.8333, 0.4658], ["N", 1.0, 0.3333, 0.4658], ["Ga", 0.1667, 0.6667, 0.4248], ["Ga", 0.3333, 1.0, 0.4248], ["Ga", 0.1667, 0.1667, 0.4248], ["Ga", 0.3333, 0.5, 0.4248], ["Ga", 0.5, 0.8333, 0.4248], ["Ga", 0.5, 0.3333, 0.4248], ["Ga", 0.6667, 0.6667, 0.4248], ["Ga", 0.8333, 1.0, 0.4248], ["Ga", 0.6667, 0.1667, 0.4248], ["Ga", 0.8333, 0.5, 0.4248], ["Ga", 0.0, 0.8333, 0.4248], ["Ga", 1.0, 0.3333, 0.4248], ["N", 0.0, 0.5, 0.4114], ["N", 0.1667, 0.8333, 0.4114], ["N", 0.0, 0.0, 0.4114], ["N", 0.1667, 0.3333, 0.4114], ["N", 0.3333, 0.6667, 0.4114], ["N", 0.3333, 0.1667, 0.4114], ["N", 0.5, 0.5, 0.4114], ["N", 0.6667, 0.8333, 0.4114], ["N", 0.5, 0.0, 0.4114], ["N", 0.6667, 0.3333, 0.4114], ["N", 0.8333, 0.6667, 0.4114], ["N", 0.8333, 0.1667, 0.4114], ["Ga", 0.0, 0.5, 0.3704], ["Ga", 0.1667, 0.8333, 0.3704], ["Ga", 0.0, 0.0, 0.3704], ["Ga", 0.1667, 0.3333, 0.3704], ["Ga", 0.3333, 0.6667, 0.3704], ["Ga", 0.3333, 0.1667, 0.3704], ["Ga", 0.5, 0.5, 0.3704], ["Ga", 0.6667, 0.8333, 0.3704], ["Ga", 0.5, 0.0, 0.3704], ["Ga", 0.6667, 0.3333, 0.3704], ["Ga", 0.8333, 0.6667, 0.3704], ["Ga", 0.8333, 0.1667, 0.3704], ["N", 0.1667, 0.6667, 0.357], ["N", 0.3333, 1.0, 0.357], ["N", 0.1667, 0.1667, 0.357], ["N", 0.3333, 0.5, 0.357], ["N", 0.5, 0.8333, 0.357], ["N", 0.5, 0.3333, 0.357], ["N", 0.6667, 0.6667, 0.357], ["N", 0.8333, 1.0, 0.357], ["N", 0.6667, 0.1667, 0.357], ["N", 0.8333, 0.5, 0.357], ["N", 0.0, 0.8333, 0.357], ["N", 1.0, 0.3333, 0.357], ["H", 0.3333, 1.0, 0.3356], ["H", 0.1667, 0.1667, 0.3356], ["H", 0.3333, 0.5, 0.3356], ["H", 0.5, 0.8333, 0.3356], ["H", 0.6667, 0.6667, 0.3356], ["H", 0.6667, 0.1667, 0.3356], ["H", 0.8333, 0.5, 0.3356], ["H", 0.0, 0.8333, 0.3356], ["H", 1.0, 0.3333, 0.3356], ["Ga", 0.9973, 0.4958, 0.9979], ["Ga", 0.1657, 0.8314, 0.9982], ["Ga", 0.9973, 0.995, 0.0023], ["Ga", 0.1642, 0.3309, 0.0012], ["Ga", 0.3304, 0.665, 0.9999], ["Ga", 0.3329, 0.1655, 0.0023], ["Ga", 0.4992, 0.5, 0.9993], ["Ga", 0.6648, 0.832, 0.0006], ["Ga", 0.4995, 0.9987, 0.9992], ["Ga", 0.6615, 0.3326, 0.9988], ["Ga", 0.8297, 0.665, 0.9959], ["Ga", 0.832, 0.1676, 0.0016], ["N", 0.1618, 0.6632, 0.0126], ["N", 0.3323, 0.9972, 0.0132], ["N", 0.1644, 0.1635, 0.0141], ["N", 0.3332, 0.4999, 0.0129], ["N", 0.4984, 0.8325, 0.0134], ["N", 0.4984, 0.3346, 0.014], ["N", 0.6652, 0.6653, 0.0127], ["N", 0.8317, 0.0001, 0.0142], ["N", 0.6638, 0.1666, 0.0127], ["N", 0.8308, 0.4979, 0.0114], ["N", 0.9983, 0.8276, 0.0128], ["N", 0.9973, 0.3329, 0.0141], ["Ga", 0.1655, 0.666, 0.0537], ["Ga", 0.333, 0.9988, 0.0542], ["Ga", 0.1664, 0.1664, 0.0549], ["Ga", 0.3341, 0.5005, 0.0542], ["Ga", 0.4999, 0.8334, 0.0542], ["Ga", 0.5006, 0.3343, 0.0546], ["Ga", 0.6672, 0.6663, 0.0538], ["Ga", 0.833, 0.0, 0.0549], ["Ga", 0.6658, 0.1668, 0.0541], ["Ga", 0.8334, 0.5002, 0.053], ["Ga", 0.9997, 0.8312, 0.0538], ["Ga", 0.9996, 0.3341, 0.0546], ["N", 0.0, 0.5, 0.0679], ["N", 0.1667, 0.8333, 0.0679], ["N", 0.0, 0.0, 0.0679], ["N", 0.1667, 0.3333, 0.0679], ["N", 0.3333, 0.6667, 0.0679], ["N", 0.3333, 0.1667, 0.0679], ["N", 0.5, 0.5, 0.0679], ["N", 0.6667, 0.8333, 0.0679], ["N", 0.5, 0.0, 0.0679], ["N", 0.6667, 0.3333, 0.0679], ["N", 0.8333, 0.6667, 0.0679], ["N", 0.8333, 0.1667, 0.0679], ["Ga", 0.0, 0.5, 0.1089], ["Ga", 0.1667, 0.8333, 0.1089], ["Ga", 0.0, 0.0, 0.1089], ["Ga", 0.1667, 0.3333, 0.1089], ["Ga", 0.3333, 0.6667, 0.1089], ["Ga", 0.3333, 0.1667, 0.1089], ["Ga", 0.5, 0.5, 0.1089], ["Ga", 0.6667, 0.8333, 0.1089], ["Ga", 0.5, 0.0, 0.1089], ["Ga", 0.6667, 0.3333, 0.1089], ["Ga", 0.8333, 0.6667, 0.1089], ["Ga", 0.8333, 0.1667, 0.1089], ["N", 0.1667, 0.6667, 0.1223], ["N", 0.3333, 1.0, 0.1223], ["N", 0.1667, 0.1667, 0.1223], ["N", 0.3333, 0.5, 0.1223], ["N", 0.5, 0.8333, 0.1223], ["N", 0.5, 0.3333, 0.1223], ["N", 0.6667, 0.6667, 0.1223], ["N", 0.8333, 1.0, 0.1223], ["N", 0.6667, 0.1667, 0.1223], ["N", 0.8333, 0.5, 0.1223], ["N", 0.0, 0.8333, 0.1223], ["N", 1.0, 0.3333, 0.1223], ["Ga", 0.1667, 0.6667, 0.1633], ["Ga", 0.3333, 1.0, 0.1633], ["Ga", 0.1667, 0.1667, 0.1633], ["Ga", 0.3333, 0.5, 0.1633], ["Ga", 0.5, 0.8333, 0.1633], ["Ga", 0.5, 0.3333, 0.1633], ["Ga", 0.6667, 0.6667, 0.1633], ["Ga", 0.8333, 1.0, 0.1633], ["Ga", 0.6667, 0.1667, 0.1633], ["Ga", 0.8333, 0.5, 0.1633], ["Ga", 0.0, 0.8333, 0.1633], ["Ga", 1.0, 0.3333, 0.1633], ["N", 0.0, 0.5, 0.1767], ["N", 0.1667, 0.8333, 0.1767], ["N", 0.0, 0.0, 0.1767], ["N", 0.1667, 0.3333, 0.1767], ["N", 0.3333, 0.6667, 0.1767], ["N", 0.3333, 0.1667, 0.1767], ["N", 0.5, 0.5, 0.1767], ["N", 0.6667, 0.8333, 0.1767], ["N", 0.5, 0.0, 0.1767], ["N", 0.6667, 0.3333, 0.1767], ["N", 0.8333, 0.6667, 0.1767], ["N", 0.8333, 0.1667, 0.1767], ["Ga", 0.0, 0.5, 0.2178], ["Ga", 0.1667, 0.8333, 0.2178], ["Ga", 0.0, 0.0, 0.2178], ["Ga", 0.1667, 0.3333, 0.2178], ["Ga", 0.3333, 0.6667, 0.2178], ["Ga", 0.3333, 0.1667, 0.2178], ["Ga", 0.5, 0.5, 0.2178], ["Ga", 0.6667, 0.8333, 0.2178], ["Ga", 0.5, 0.0, 0.2178], ["Ga", 0.6667, 0.3333, 0.2178], ["Ga", 0.8333, 0.6667, 0.2178], ["Ga", 0.8333, 0.1667, 0.2178], ["N", 0.1667, 0.6667, 0.2312], ["N", 0.3333, 1.0, 0.2312], ["N", 0.1667, 0.1667, 0.2312], ["N", 0.3333, 0.5, 0.2312], ["N", 0.5, 0.8333, 0.2312], ["N", 0.5, 0.3333, 0.2312], ["N", 0.6667, 0.6667, 0.2312], ["N", 0.8333, 1.0, 0.2312], ["N", 0.6667, 0.1667, 0.2312], ["N", 0.8333, 0.5, 0.2312], ["N", 0.0, 0.8333, 0.2312], ["N", 1.0, 0.3333, 0.2312], ["H", 0.3333, 1.0, 0.2526], ["H", 0.1667, 0.1667, 0.2526], ["H", 0.3333, 0.5, 0.2526], ["H", 0.5, 0.8333, 0.2526], ["H", 0.6667, 0.6667, 0.2526], ["H", 0.6667, 0.1667, 0.2526], ["H", 0.8333, 0.5, 0.2526], ["H", 0.0, 0.8333, 0.2526], ["H", 1.0, 0.3333, 0.2526], ["O", 0.0053, 0.6674, 0.6727], ["O", 0.535, 0.1517, 0.6931], ["O", 0.289, 0.5703, 0.794], ["Ca", 0.3791, 0.4675, 0.8249], ["O", 0.4064, 0.3329, 0.8553], ["O", 0.6866, 0.8529, 0.9621], ["O", 0.8893, 0.4904, 0.7172], ["O", 0.1723, 0.4613, 0.9109], ["Ca", 0.6562, 0.1786, 0.9296], ["O", 0.6099, 0.6192, 0.8415], ["Ta", 0.4696, 0.3245, 0.9405], ["O", 0.3226, 0.2441, 0.9117], ["Ca", 0.1568, 0.054, 0.934], ["O", 0.8284, 0.1614, 0.9612], ["Ca", 0.4948, 0.2158, 0.6515], ["O", 0.1871, 0.841, 0.9591], ["Ca", 0.9573, 0.6372, 0.9296], ["O", 0.7564, 0.4374, 0.8402], ["O", 0.3341, 0.6129, 0.8582], ["Ta", 0.3847, 0.9666, 0.7853], ["O", 0.1487, 0.8346, 0.6259], ["O", 0.7391, 0.8224, 0.7819], ["O", 0.3322, 0.6923, 0.962], ["O", 0.3005, 0.1602, 0.6249], ["O", 0.1162, 0.4765, 0.6841], ["O", 0.0472, 0.8607, 0.9054], ["Ta", 0.4806, 0.2651, 0.7629], ["O", 0.0038, 0.9828, 0.6274], ["O", 0.1123, 0.291, 0.7453], ["O", 0.3606, 0.9919, 0.9102], ["O", 0.1934, 0.7164, 0.9098], ["O", 0.2235, 0.7894, 0.7077], ["Ta", 0.7067, 0.3198, 0.7058], ["Ca", 0.2903, 0.0355, 0.7085], ["Ca", 0.5718, 0.9867, 0.7224], ["O", 0.0946, 0.97, 0.6743], ["O", 0.89, 0.7633, 0.8366], ["O", 0.1213, 0.5687, 0.7439], ["Ca", 0.9289, 0.3442, 0.7564], ["O", 0.5431, 0.5399, 0.6283], ["Ta", 0.9706, 0.3234, 0.6523], ["O", 0.4472, 0.078, 0.749], ["O", 0.3015, 0.2363, 0.6765], ["O", 0.8183, 0.6594, 0.9582], ["Ta", 0.6826, 0.2468, 0.8258], ["Ta", 0.6966, 0.5519, 0.6468], ["O", 0.6052, 0.3669, 0.7343], ["Ca", 0.2545, 0.3747, 0.7073], ["O", 0.424, 0.8404, 0.7594], ["Ta", 0.4148, 0.2108, 0.878], ["O", 0.5048, 0.0161, 0.6267], ["O", 0.822, 0.3108, 0.6732], ["Ca", 0.8164, 0.9495, 0.6775], ["Ca", 0.1157, 0.9244, 0.8248], ["O", 0.977, 0.9772, 0.9634], ["O", 0.7467, 0.21, 0.7289], ["Ta", 0.305, 0.6414, 0.7585], ["Ta", 0.0316, 0.3471, 0.936], ["Ca", 0.9064, 0.1458, 0.8812], ["Ta", 0.1567, 0.1538, 0.6506], ["O", 0.387, 0.3563, 0.7795], ["Ta", 0.006, 0.8069, 0.6505], ["O", 0.1362, 0.2581, 0.8025], ["Ta", 0.8526, 0.9708, 0.7606], ["Ta", 0.7579, 0.6003, 0.8543], ["O", 0.6446, 0.4327, 0.6774], ["O", 0.5717, 0.8894, 0.6786], ["O", 0.6702, 0.8651, 0.6255], ["O", 0.9374, 0.0567, 0.8369], ["O", 0.4962, 0.992, 0.9597], ["O", 0.8652, 0.1223, 0.7793], ["O", 0.0179, 0.1849, 0.672], ["O", 0.5504, 0.1886, 0.8558], ["O", 0.3047, 0.0877, 0.7892], ["Ca", 0.7398, 0.8511, 0.828], ["O", 0.0434, 0.0124, 0.7638], ["O", 0.5394, 0.0453, 0.8082], ["O", 0.6196, 0.3114, 0.9605], ["O", 0.7717, 0.1524, 0.8421], ["O", 0.3771, 0.5726, 0.7335], ["O", 0.0565, 0.3583, 0.8462], ["O", 0.2295, 0.8117, 0.8], ["O", 0.7822, 0.619, 0.8926], ["O", 0.8654, 0.6619, 0.6222], ["O", 0.5673, 0.3031, 0.9079], ["O", 0.1447, 0.3271, 0.9638], ["Ta", 0.1886, 0.2116, 0.7679], ["O", 0.7744, 0.9402, 0.9094], ["Ta", 0.3479, 0.6087, 0.8967], ["Ta", 0.0794, 0.6051, 0.7034], ["O", 0.3635, 0.7033, 0.6281], ["O", 0.6735, 0.3872, 0.6249], ["O", 0.4523, 0.7927, 0.9119], ["O", 0.0123, 0.1599, 0.9229], ["O", 0.9939, 0.4734, 0.9586], ["Ta", 0.518, 0.8644, 0.6419], ["Ca", 0.6684, 0.6841, 0.928], ["Ca", 0.1604, 0.6023, 0.8306], ["O", 0.3036, 0.2082, 0.7363], ["O", 0.4696, 0.549, 0.9034], ["O", 0.874, 0.2898, 0.9112], ["O", 0.8703, 0.3306, 0.8033], ["O", 0.0147, 0.4686, 0.6266], ["O", 0.1473, 0.3015, 0.628], ["Ta", 0.3459, 0.8388, 0.9397], ["O", 0.2522, 0.0399, 0.8646], ["O", 0.7798, 0.9543, 0.7246], ["O", 0.1338, 0.7615, 0.8542], ["O", 0.8011, 0.7392, 0.6645], ["Ta", 0.8448, 0.0099, 0.9444], ["Ta", 0.1928, 0.8639, 0.8872], ["Ta", 0.9583, 0.2239, 0.8203], ["O", 0.6051, 0.2933, 0.792], ["O", 0.338, 0.178, 0.9634], ["O", 0.8515, 0.1809, 0.6271], ["O", 0.5015, 0.488, 0.9593]]}, "structure_after_r2scan": {"lattice_angstrom": [[9.567, 5.524, 0.0], [-9.567, 5.524, 0.0], [0.0, 0.0, 47.706]], "sites_fractional": [["Ga", 0.0028, 0.4981, 0.5895], ["Ga", 0.1676, 0.8345, 0.5882], ["Ga", 0.0002, 0.9988, 0.5887], ["Ga", 0.1652, 0.3311, 0.5897], ["Ga", 0.3339, 0.6686, 0.5897], ["Ga", 0.3286, 0.1667, 0.5871], ["Ga", 0.5037, 0.5039, 0.5898], ["Ga", 0.6713, 0.8373, 0.587], ["Ga", 0.5017, 0.0069, 0.587], ["Ga", 0.6716, 0.342, 0.5877], ["Ga", 0.8409, 0.6678, 0.5844], ["Ga", 0.837, 0.1693, 0.5891], ["N", 0.1683, 0.667, 0.5757], ["N", 0.3337, 0.0017, 0.5746], ["N", 0.1634, 0.1665, 0.5742], ["N", 0.3349, 0.5012, 0.577], ["N", 0.5015, 0.8367, 0.575], ["N", 0.499, 0.3356, 0.5752], ["N", 0.67, 0.669, 0.5749], ["N", 0.8364, 0.003, 0.5748], ["N", 0.6704, 0.1724, 0.5755], ["N", 0.84, 0.5002, 0.5734], ["N", 0.0041, 0.8373, 0.5735], ["N", 0.0027, 0.3335, 0.5746], ["Ga", 0.1665, 0.6662, 0.5344], ["Ga", 0.3331, 0.0001, 0.5336], ["Ga", 0.1656, 0.1668, 0.5338], ["Ga", 0.3331, 0.4998, 0.5348], ["Ga", 0.4996, 0.8335, 0.5339], ["Ga", 0.4998, 0.3339, 0.5341], ["Ga", 0.6665, 0.6667, 0.5336], ["Ga", 0.8345, 0.0011, 0.5339], ["Ga", 0.6679, 0.1678, 0.5341], ["Ga", 0.8348, 0.4993, 0.5331], ["Ga", 0.0013, 0.8349, 0.5332], ["Ga", 0.0006, 0.3334, 0.5341], ["N", 0.0, 0.5, 0.5203], ["N", 0.1667, 0.8333, 0.5203], ["N", 0.0, 0.0, 0.5203], ["N", 0.1667, 0.3333, 0.5203], ["N", 0.3333, 0.6667, 0.5203], ["N", 0.3333, 0.1667, 0.5203], ["N", 0.5, 0.5, 0.5203], ["N", 0.6667, 0.8333, 0.5203], ["N", 0.5, 0.0, 0.5203], ["N", 0.6667, 0.3333, 0.5203], ["N", 0.8333, 0.6667, 0.5203], ["N", 0.8333, 0.1667, 0.5203], ["Ga", 0.0, 0.5, 0.4793], ["Ga", 0.1667, 0.8333, 0.4793], ["Ga", 0.0, 0.0, 0.4793], ["Ga", 0.1667, 0.3333, 0.4793], ["Ga", 0.3333, 0.6667, 0.4793], ["Ga", 0.3333, 0.1667, 0.4793], ["Ga", 0.5, 0.5, 0.4793], ["Ga", 0.6667, 0.8333, 0.4793], ["Ga", 0.5, 0.0, 0.4793], ["Ga", 0.6667, 0.3333, 0.4793], ["Ga", 0.8333, 0.6667, 0.4793], ["Ga", 0.8333, 0.1667, 0.4793], ["N", 0.1667, 0.6667, 0.4658], ["N", 0.3333, 1.0, 0.4658], ["N", 0.1667, 0.1667, 0.4658], ["N", 0.3333, 0.5, 0.4658], ["N", 0.5, 0.8333, 0.4658], ["N", 0.5, 0.3333, 0.4658], ["N", 0.6667, 0.6667, 0.4658], ["N", 0.8333, 1.0, 0.4658], ["N", 0.6667, 0.1667, 0.4658], ["N", 0.8333, 0.5, 0.4658], ["N", 0.0, 0.8333, 0.4658], ["N", 1.0, 0.3333, 0.4658], ["Ga", 0.1667, 0.6667, 0.4248], ["Ga", 0.3333, 1.0, 0.4248], ["Ga", 0.1667, 0.1667, 0.4248], ["Ga", 0.3333, 0.5, 0.4248], ["Ga", 0.5, 0.8333, 0.4248], ["Ga", 0.5, 0.3333, 0.4248], ["Ga", 0.6667, 0.6667, 0.4248], ["Ga", 0.8333, 1.0, 0.4248], ["Ga", 0.6667, 0.1667, 0.4248], ["Ga", 0.8333, 0.5, 0.4248], ["Ga", 0.0, 0.8333, 0.4248], ["Ga", 1.0, 0.3333, 0.4248], ["N", 0.0, 0.5, 0.4114], ["N", 0.1667, 0.8333, 0.4114], ["N", 0.0, 0.0, 0.4114], ["N", 0.1667, 0.3333, 0.4114], ["N", 0.3333, 0.6667, 0.4114], ["N", 0.3333, 0.1667, 0.4114], ["N", 0.5, 0.5, 0.4114], ["N", 0.6667, 0.8333, 0.4114], ["N", 0.5, 0.0, 0.4114], ["N", 0.6667, 0.3333, 0.4114], ["N", 0.8333, 0.6667, 0.4114], ["N", 0.8333, 0.1667, 0.4114], ["Ga", 0.0, 0.5, 0.3704], ["Ga", 0.1667, 0.8333, 0.3704], ["Ga", 0.0, 0.0, 0.3704], ["Ga", 0.1667, 0.3333, 0.3704], ["Ga", 0.3333, 0.6667, 0.3704], ["Ga", 0.3333, 0.1667, 0.3704], ["Ga", 0.5, 0.5, 0.3704], ["Ga", 0.6667, 0.8333, 0.3704], ["Ga", 0.5, 0.0, 0.3704], ["Ga", 0.6667, 0.3333, 0.3704], ["Ga", 0.8333, 0.6667, 0.3704], ["Ga", 0.8333, 0.1667, 0.3704], ["N", 0.1667, 0.6667, 0.357], ["N", 0.3333, 1.0, 0.357], ["N", 0.1667, 0.1667, 0.357], ["N", 0.3333, 0.5, 0.357], ["N", 0.5, 0.8333, 0.357], ["N", 0.5, 0.3333, 0.357], ["N", 0.6667, 0.6667, 0.357], ["N", 0.8333, 1.0, 0.357], ["N", 0.6667, 0.1667, 0.357], ["N", 0.8333, 0.5, 0.357], ["N", 0.0, 0.8333, 0.357], ["N", 1.0, 0.3333, 0.357], ["H", 0.3333, 1.0, 0.3356], ["H", 0.1667, 0.1667, 0.3356], ["H", 0.3333, 0.5, 0.3356], ["H", 0.5, 0.8333, 0.3356], ["H", 0.6667, 0.6667, 0.3356], ["H", 0.6667, 0.1667, 0.3356], ["H", 0.8333, 0.5, 0.3356], ["H", 0.0, 0.8333, 0.3356], ["H", 1.0, 0.3333, 0.3356], ["Ga", 0.9967, 0.4946, 0.9978], ["Ga", 0.1661, 0.8309, 0.9985], ["Ga", 0.998, 0.9948, 0.0028], ["Ga", 0.1641, 0.331, 0.0014], ["Ga", 0.3306, 0.665, 0.0001], ["Ga", 0.3332, 0.1658, 0.0026], ["Ga", 0.4993, 0.4995, 0.9993], ["Ga", 0.665, 0.8315, 0.0009], ["Ga", 0.4993, 0.9984, 0.9993], ["Ga", 0.661, 0.3325, 0.9988], ["Ga", 0.8301, 0.6647, 0.9959], ["Ga", 0.832, 0.1664, 0.0015], ["N", 0.1616, 0.6624, 0.0126], ["N", 0.3328, 0.9972, 0.0133], ["N", 0.1648, 0.1638, 0.0143], ["N", 0.3335, 0.4999, 0.013], ["N", 0.4987, 0.8326, 0.0135], ["N", 0.4987, 0.3346, 0.0142], ["N", 0.6655, 0.6648, 0.0128], ["N", 0.8321, 0.9997, 0.0144], ["N", 0.664, 0.1664, 0.0126], ["N", 0.8307, 0.4974, 0.0115], ["N", 0.9988, 0.8272, 0.0129], ["N", 0.9969, 0.3323, 0.0142], ["Ga", 0.1653, 0.6658, 0.0537], ["Ga", 0.333, 0.9988, 0.0542], ["Ga", 0.1664, 0.1665, 0.055], ["Ga", 0.3342, 0.5006, 0.0541], ["Ga", 0.4999, 0.8335, 0.0542], ["Ga", 0.5007, 0.3344, 0.0546], ["Ga", 0.6672, 0.6661, 0.0538], ["Ga", 0.833, 0.0001, 0.055], ["Ga", 0.6658, 0.1669, 0.054], ["Ga", 0.8333, 0.5001, 0.053], ["Ga", 0.9996, 0.8309, 0.0539], ["Ga", 0.9995, 0.3341, 0.0546], ["N", 0.0, 0.5, 0.0679], ["N", 0.1667, 0.8333, 0.0679], ["N", 0.0, 0.0, 0.0679], ["N", 0.1667, 0.3333, 0.0679], ["N", 0.3333, 0.6667, 0.0679], ["N", 0.3333, 0.1667, 0.0679], ["N", 0.5, 0.5, 0.0679], ["N", 0.6667, 0.8333, 0.0679], ["N", 0.5, 0.0, 0.0679], ["N", 0.6667, 0.3333, 0.0679], ["N", 0.8333, 0.6667, 0.0679], ["N", 0.8333, 0.1667, 0.0679], ["Ga", 0.0, 0.5, 0.1089], ["Ga", 0.1667, 0.8333, 0.1089], ["Ga", 0.0, 0.0, 0.1089], ["Ga", 0.1667, 0.3333, 0.1089], ["Ga", 0.3333, 0.6667, 0.1089], ["Ga", 0.3333, 0.1667, 0.1089], ["Ga", 0.5, 0.5, 0.1089], ["Ga", 0.6667, 0.8333, 0.1089], ["Ga", 0.5, 0.0, 0.1089], ["Ga", 0.6667, 0.3333, 0.1089], ["Ga", 0.8333, 0.6667, 0.1089], ["Ga", 0.8333, 0.1667, 0.1089], ["N", 0.1667, 0.6667, 0.1223], ["N", 0.3333, 1.0, 0.1223], ["N", 0.1667, 0.1667, 0.1223], ["N", 0.3333, 0.5, 0.1223], ["N", 0.5, 0.8333, 0.1223], ["N", 0.5, 0.3333, 0.1223], ["N", 0.6667, 0.6667, 0.1223], ["N", 0.8333, 1.0, 0.1223], ["N", 0.6667, 0.1667, 0.1223], ["N", 0.8333, 0.5, 0.1223], ["N", 0.0, 0.8333, 0.1223], ["N", 1.0, 0.3333, 0.1223], ["Ga", 0.1667, 0.6667, 0.1633], ["Ga", 0.3333, 1.0, 0.1633], ["Ga", 0.1667, 0.1667, 0.1633], ["Ga", 0.3333, 0.5, 0.1633], ["Ga", 0.5, 0.8333, 0.1633], ["Ga", 0.5, 0.3333, 0.1633], ["Ga", 0.6667, 0.6667, 0.1633], ["Ga", 0.8333, 1.0, 0.1633], ["Ga", 0.6667, 0.1667, 0.1633], ["Ga", 0.8333, 0.5, 0.1633], ["Ga", 0.0, 0.8333, 0.1633], ["Ga", 1.0, 0.3333, 0.1633], ["N", 0.0, 0.5, 0.1767], ["N", 0.1667, 0.8333, 0.1767], ["N", 0.0, 0.0, 0.1767], ["N", 0.1667, 0.3333, 0.1767], ["N", 0.3333, 0.6667, 0.1767], ["N", 0.3333, 0.1667, 0.1767], ["N", 0.5, 0.5, 0.1767], ["N", 0.6667, 0.8333, 0.1767], ["N", 0.5, 0.0, 0.1767], ["N", 0.6667, 0.3333, 0.1767], ["N", 0.8333, 0.6667, 0.1767], ["N", 0.8333, 0.1667, 0.1767], ["Ga", 0.0, 0.5, 0.2178], ["Ga", 0.1667, 0.8333, 0.2178], ["Ga", 0.0, 0.0, 0.2178], ["Ga", 0.1667, 0.3333, 0.2178], ["Ga", 0.3333, 0.6667, 0.2178], ["Ga", 0.3333, 0.1667, 0.2178], ["Ga", 0.5, 0.5, 0.2178], ["Ga", 0.6667, 0.8333, 0.2178], ["Ga", 0.5, 0.0, 0.2178], ["Ga", 0.6667, 0.3333, 0.2178], ["Ga", 0.8333, 0.6667, 0.2178], ["Ga", 0.8333, 0.1667, 0.2178], ["N", 0.1667, 0.6667, 0.2312], ["N", 0.3333, 1.0, 0.2312], ["N", 0.1667, 0.1667, 0.2312], ["N", 0.3333, 0.5, 0.2312], ["N", 0.5, 0.8333, 0.2312], ["N", 0.5, 0.3333, 0.2312], ["N", 0.6667, 0.6667, 0.2312], ["N", 0.8333, 1.0, 0.2312], ["N", 0.6667, 0.1667, 0.2312], ["N", 0.8333, 0.5, 0.2312], ["N", 0.0, 0.8333, 0.2312], ["N", 1.0, 0.3333, 0.2312], ["H", 0.3333, 1.0, 0.2526], ["H", 0.1667, 0.1667, 0.2526], ["H", 0.3333, 0.5, 0.2526], ["H", 0.5, 0.8333, 0.2526], ["H", 0.6667, 0.6667, 0.2526], ["H", 0.6667, 0.1667, 0.2526], ["H", 0.8333, 0.5, 0.2526], ["H", 0.0, 0.8333, 0.2526], ["H", 1.0, 0.3333, 0.2526], ["O", 0.0095, 0.6697, 0.6738], ["O", 0.5332, 0.148, 0.6935], ["O", 0.2799, 0.5584, 0.7943], ["Ca", 0.3682, 0.4534, 0.8255], ["O", 0.4015, 0.3223, 0.8561], ["O", 0.6885, 0.8518, 0.9626], ["O", 0.8854, 0.4876, 0.7173], ["O", 0.1688, 0.4582, 0.911], ["Ca", 0.6564, 0.178, 0.9297], ["O", 0.6007, 0.6067, 0.842], ["Ta", 0.4662, 0.3221, 0.9403], ["O", 0.3171, 0.2326, 0.9119], ["Ca", 0.1589, 0.0384, 0.9347], ["O", 0.8288, 0.1568, 0.9615], ["Ca", 0.4949, 0.213, 0.6518], ["O", 0.1888, 0.8428, 0.9594], ["Ca", 0.9457, 0.6241, 0.9284], ["O", 0.7514, 0.4259, 0.8406], ["O", 0.3284, 0.608, 0.8585], ["Ta", 0.3841, 0.9579, 0.7857], ["O", 0.1492, 0.8331, 0.6262], ["O", 0.7352, 0.8122, 0.7817], ["O", 0.332, 0.693, 0.9622], ["O", 0.301, 0.1592, 0.6252], ["O", 0.1133, 0.4721, 0.6848], ["O", 0.0422, 0.8476, 0.9054], ["Ta", 0.4794, 0.2573, 0.7635], ["O", 0.0028, 0.9812, 0.6277], ["O", 0.1052, 0.2744, 0.7461], ["O", 0.3508, 0.9861, 0.9103], ["O", 0.195, 0.7104, 0.9097], ["O", 0.2215, 0.782, 0.7105], ["Ta", 0.7041, 0.3157, 0.7064], ["Ca", 0.2896, 0.0283, 0.7088], ["Ca", 0.5709, 0.9801, 0.7227], ["O", 0.0935, 0.9673, 0.6746], ["O", 0.8802, 0.7499, 0.8369], ["O", 0.1141, 0.5567, 0.7448], ["Ca", 0.925, 0.3327, 0.7574], ["O", 0.541, 0.5359, 0.6287], ["Ta", 0.9691, 0.3201, 0.6525], ["O", 0.4465, 0.07, 0.7497], ["O", 0.2977, 0.2306, 0.6772], ["O", 0.8189, 0.6581, 0.9583], ["Ta", 0.6778, 0.2343, 0.8268], ["Ta", 0.6957, 0.5477, 0.6467], ["O", 0.6037, 0.3619, 0.735], ["Ca", 0.2465, 0.3657, 0.7079], ["O", 0.4266, 0.8328, 0.7605], ["Ta", 0.4079, 0.1979, 0.8784], ["O", 0.5033, 0.0138, 0.627], ["O", 0.8216, 0.3054, 0.674], ["Ca", 0.8137, 0.9442, 0.6773], ["Ca", 0.1064, 0.907, 0.8236], ["O", 0.9804, 0.9757, 0.964], ["O", 0.7429, 0.2057, 0.7296], ["Ta", 0.2994, 0.6342, 0.7592], ["Ta", 0.0296, 0.3428, 0.9361], ["Ca", 0.9072, 0.1363, 0.8815], ["Ta", 0.1558, 0.1509, 0.6507], ["O", 0.3834, 0.3445, 0.7805], ["Ta", 0.0054, 0.8035, 0.6508], ["O", 0.1338, 0.2433, 0.8035], ["Ta", 0.8501, 0.9602, 0.7605], ["Ta", 0.7485, 0.5871, 0.8544], ["O", 0.645, 0.43, 0.6776], ["O", 0.5673, 0.8835, 0.6787], ["O", 0.6688, 0.8631, 0.6259], ["O", 0.9276, 0.0417, 0.8374], ["O", 0.4954, 0.9916, 0.9598], ["O", 0.8603, 0.1089, 0.78], ["O", 0.0182, 0.1835, 0.6724], ["O", 0.5477, 0.178, 0.8571], ["O", 0.3023, 0.0778, 0.7897], ["Ca", 0.7299, 0.8369, 0.8277], ["O", 0.0393, 0.9984, 0.7653], ["O", 0.5355, 0.0342, 0.8098], ["O", 0.6177, 0.3111, 0.9606], ["O", 0.7701, 0.1452, 0.8434], ["O", 0.3697, 0.5611, 0.7349], ["O", 0.0568, 0.343, 0.847], ["O", 0.2269, 0.8014, 0.7996], ["O", 0.7724, 0.6071, 0.8928], ["O", 0.866, 0.6583, 0.6225], ["O", 0.562, 0.2955, 0.9081], ["O", 0.144, 0.3287, 0.9642], ["Ta", 0.1854, 0.1978, 0.7685], ["O", 0.7795, 0.9301, 0.91], ["Ta", 0.3426, 0.6089, 0.897], ["Ta", 0.0766, 0.5992, 0.7045], ["O", 0.3615, 0.6987, 0.6284], ["O", 0.6727, 0.3839, 0.625], ["O", 0.4537, 0.7946, 0.9119], ["O", 0.0129, 0.1571, 0.9236], ["O", 0.9889, 0.4687, 0.9587], ["Ta", 0.5151, 0.8608, 0.6419], ["Ca", 0.6649, 0.6832, 0.9278], ["Ca", 0.1493, 0.5858, 0.8309], ["O", 0.301, 0.1967, 0.7372], ["O", 0.4611, 0.5457, 0.9048], ["O", 0.8714, 0.2825, 0.9113], ["O", 0.8717, 0.321, 0.8045], ["O", 0.0124, 0.4664, 0.6271], ["O", 0.147, 0.3002, 0.6283], ["Ta", 0.3462, 0.8384, 0.9397], ["O", 0.2464, 0.0267, 0.8637], ["O", 0.7781, 0.9493, 0.7246], ["O", 0.122, 0.7451, 0.8541], ["O", 0.8019, 0.7359, 0.6646], ["Ta", 0.8482, 0.0061, 0.9446], ["Ta", 0.1862, 0.8527, 0.8863], ["Ta", 0.9557, 0.2109, 0.8207], ["O", 0.604, 0.2823, 0.7923], ["O", 0.3366, 0.1779, 0.9638], ["O", 0.8498, 0.177, 0.6275], ["O", 0.5002, 0.4861, 0.9596]]}, "definitions": "The barrier for holes is the channel's valence edge less the insulator's, and that for electrons is the insulator's conduction edge less the channel's. By our own rule, the glass's valence edge passes over one filled level for every 20 anions, which in oxides usually puts it 0.2 to 0.7 eV under the highest, and with nitrogen can put it further. Its conduction edge passes over up to as many empty levels that are spread over fewer than ten atoms.", "run_times": ["r²SCAN and HSE06 on the channel's crystal (4 atoms): 11 s on 16 vCPUs (Intel Xeon).", "melt, quench and vibrations of the glass with PET-MAD, 6 runs (107 atoms): 1,321 to 2,047 s each on 4 vCPUs (AMD EPYC).", "r²SCAN relaxation of the glass in the DFT code, 6 runs (107 atoms): 217 to 996 s each on 16 vCPUs (AMD EPYC, Intel Xeon).", "levels of the glass in the DFT code, once with HSE06 and twice with dielectric-dependent PBE0, 6 runs (107 atoms): 280 to 1,540 s each on 16 vCPUs (AMD EPYC, Intel Xeon).", "melt and quench of the insulator on the channel with PET-MAD, 10 runs (284 atoms): 825 to 2,512 s each on 16 vCPUs (AMD EPYC, Intel Xeon).", "r²SCAN relaxation of the stack in the DFT code, 10 runs (374 atoms): 382 to 1,075 s each on 16 vCPUs (AMD EPYC, Intel Xeon)."]}